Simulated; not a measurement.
{"formula": "LaIrPdSn2", "space_group": "P2_1/m", "property": "relaxed structure and formation energy", "method": {"name": "r²SCAN", "program": "dft", "known_error": "On alloys and other crystals with few anions or none in our tests, it missed measured formation enthalpies by 0.05 eV per atom and volumes by 1.5% on average. Its competing phases and elements may have used any of our builds. Put on one zero, their energies agreed within 0.13 meV per atom in nine of ten, but about one magnetic run in fifty ended in another state."}, "notes": ["A learned potential took the relaxation's first steps, and DFT finished it. No distortion of lower symmetry was looked for, except any that an order of spins or orbitals brings, so the crystal may be unstable against one.", "The values with spin–orbit coupling rest on a further run, with no atom moved. All the others leave it out.", "The hull is built from a list of measured and predicted phases of these elements, in the same method. Most of those were relaxed by a learned potential and then loosely by DFT, which in a few left the potential's cell as it was.", "In our tests the cohesive energies of 22 transition metals missed by 0.4 eV per atom on average, and a compound carries its elements' errors in proportion.", "The states at the Fermi level are averaged over about 0.1 eV.", "A label such as Sn1 counts that element's sites, in the structure's order.", "The formation energy is relative to double hcp La, fcc Ir, fcc Pd (ferromagnetic in r²SCAN, unlike the real metal; the moments lower that metal by about 10 meV per Pd atom) and grey Sn.", "Our list of phases has no other structure of this formula, so none was compared.", "r²SCAN puts grey tin, the reference for Sn, about 0.1 eV per atom too far below white tin, the metal (against the real difference in Mehl et al., arXiv:2010.07168). So a metal's formation energy can be about 0.1 eV too high for each Sn atom, as our fit to measured intermetallics also finds, with a wide scatter. That changes its energy above the hull only where elemental Sn is a competing phase."], "structure": {"cell": {"a": 4.671, "b": 4.641, "c": 10.362, "beta": 92.09}, "sites": [["La", "2e", 0.2386, 0.25, 0.2525], ["Ir", "2e", 0.2645, 0.25, 0.6277], ["Pd", "2e", 0.7957, 0.25, 0.0017], ["Sn", "2e", 0.2832, 0.25, 0.8767], ["Sn", "2e", 0.7539, 0.25, 0.5007]], "relaxed_in": "r²SCAN", "before_relaxation": {"source": "a calculated one from the Open Quantum Materials Database", "space_group": "P2_1/m", "cell": {"a": 4.665, "b": 4.649, "c": 10.512, "beta": 91.02}, "sites": [["La", "2e", 0.2417, 0.25, 0.2522], ["Ir", "2e", 0.2553, 0.25, 0.6277], ["Pd", "2e", 0.7768, 0.25, 0.0002], ["Sn", "2e", 0.2702, 0.25, 0.874], ["Sn", "2e", 0.7504, 0.25, 0.5003]]}}, "values": {"formation_energy_eV_per_atom": -0.792, "energy_above_hull_meV_per_atom": 0, "cohesive_energy_eV_per_atom": 5.13, "band_gap_eV": 0.0, "states_at_fermi_level_per_eV_per_atom": 0.55, "unenhanced_sommerfeld_coefficient_mJ_per_K2_per_mol_of_atoms": 1.29, "density_g_per_cm3": 9.99, "volume_Å3_per_atom": 22.45, "magnetic_order": "none", "formation_energy_with_spin_orbit_eV_per_atom": -0.785, "band_gap_with_spin_orbit_eV": 0.0, "states_at_fermi_level_with_spin_orbit_per_eV_per_atom": 0.56, "dimensions_of_bonding": 3, "is_polar": false, "nearest_neighbours_Å": {"Ir–Sn": 2.58, "Pd–Sn": 2.66, "La–Pd": 3.26}, "neighbours": {"La": "4 Pd (1 at 3.26, 2 at 3.51 and 1 at 3.74 Å), 8 Sn at 3.45 to 3.59 Å and 4 Ir (2 at 3.48 and 2 at 3.56 Å) [1 more Sn at 3.91 Å]", "Ir": "5 Sn (1 at 2.58, 2 at 2.67 and 2 at 2.68 Å) and 4 La (2 at 3.48 and 2 at 3.56 Å)", "Pd": "4 Sn (1 at 2.66, 2 at 2.67 and 1 at 2.68 Å), 2 Pd at 3.01 Å and 4 La (1 at 3.26, 2 at 3.51 and 1 at 3.74 Å) [2 more Pd at 3.61 Å]", "Sn1": "1 Ir at 2.58 Å, 4 Pd (1 at 2.66, 2 at 2.67 and 1 at 2.68 Å) and 4 La (2 at 3.52 and 2 at 3.59 Å) [1 more La at 3.91 Å]", "Sn2": "4 Ir (2 at 2.67 and 2 at 2.68 Å), 4 Sn (2 at 3.27 and 2 at 3.32 Å) and 4 La (2 at 3.45, 1 at 3.46 and 1 at 3.49 Å)"}, "lowest_mixture_of_other_formulas": [{"formula": "LaIr2Sn2", "space_group": "P4/nmm", "share_of_atoms": 0.5, "formation_energy_eV_per_atom": -0.68, "structure_is_by_analogy": true}, {"formula": "LaPd2Sn2", "space_group": "P4/nmm", "share_of_atoms": 0.5, "formation_energy_eV_per_atom": -0.861, "structure_is_by_analogy": true}], "energy_above_that_mixture_meV_per_atom": -22}, "notes_on_the_results": {"notes": ["The relaxed crystal is itself among the listed phases, one from OQMD.", "No lower state came from starting with parallel or opposed spins."]}, "run_times": {"relaxation_and_ground_state": ["The learned potential PET-MAD, first guess at the structure, which DFT may not use (10 atoms): 12 s on 4 vCPUs (AMD EPYC).", "r²SCAN single point, 2 runs (10 atoms): 15 s (144 k-points, light settings) and 20 s (50 k-points, spin-polarised) on 4 vCPUs (AMD EPYC).", "r²SCAN single point, 9 runs: from 8 s (10 atoms, 144 k-points, spin-polarised, light settings) to 36 s (20 atoms, 72 k-points, spin-polarised, light settings) on 16 vCPUs (AMD EPYC), summing to 2.7 min.", "r²SCAN relaxation (10 atoms, 160 k-points, 6 steps): 19 s on 16 vCPUs (AMD EPYC).", "r²SCAN single point with band energies (10 atoms, 196 k-points, bands at 303 k-points): 17 s on 16 vCPUs (AMD EPYC).", "r²SCAN single point with density of states (10 atoms, 96 k-points, 768-point k-mesh for the density of states): 22 s on 16 vCPUs (AMD EPYC).", "r²SCAN+SOC single point with density of states (10 atoms, 96 k-points, 768-point k-mesh for the density of states): 47 s on 16 vCPUs (AMD EPYC).", "Together these used 74 vCPU-minutes."]}}